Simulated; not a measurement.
{"formula": "CePdP", "space_group": "P6_3/mmc", "property": "magnetic ground state among collinear orders", "method": {"name": "r²SCAN", "program": "dft", "known_error": "On compounds of Ce, Yb and the actinides in our tests, it told rightly whether a magnet has a net moment or is an antiferromagnet in 29 of 41, and gave moments to 30 of 43 that have no magnetic order."}, "notes": ["The moments are spins alone, and a site's is that within a sphere whose radius is about 0.4 of its atom's shortest bond.", "The polarisation is averaged over about 0.1 eV.", "r²SCAN leaves the 4f electron of trivalent Ce at the Fermi level, which can make an insulator a metal. A partly filled 4f shell has several states in r²SCAN, and a calculation can end in one that is up to 0.1 eV per atom above the lowest.", "r²SCAN can give a metal moments that are too large, or that the real one lacks, and can choose the wrong order.", "The moment on Ce is the spin alone, without the orbital moment, which opposes the spin and is usually larger."], "caution": "Some of these results are doubtful; see the notes after them.", "values": {"magnetic_order": "ferromagnetic", "kind_of_order_is_decided_in_this_method": false, "net_moment_μB_per_formula_unit": 1.01, "magnetisation_T": 0.19, "site_moments_μB": {"Ce": 0.99, "Pd": -0.03}, "spin_polarisation_at_fermi_level_percent": 61, "list_of_orders": [{"order": "spins opposed in half of the Ce–Ce pairs at 3.92 Å, 2/3 at 4.25 Å and 2/3 at 7.36 Å", "energy_meV_per_magnetic_atom": -1.2}, {"order": "parallel spins", "energy_meV_per_magnetic_atom": 0}, {"order": "spins opposed in none of the Ce–Ce pairs at 3.92 Å, 2/3 at 4.25 Å and 1/3 at 7.36 Å", "energy_meV_per_magnetic_atom": 1.5}, {"order": "spins opposed in none of the Ce–Ce pairs at 3.92 Å, 2/3 at 4.25 Å and 2/3 at 7.36 Å", "energy_meV_per_magnetic_atom": 1.8}, {"order": "spins opposed in all of the Ce–Ce pairs at 3.92 Å, none at 4.25 Å and none at 7.36 Å", "energy_meV_per_magnetic_atom": 5.2}]}, "structure": {"cell": {"a": 4.249, "c": 7.847}, "sites": [["Ce", "2a", 0, 0, 0], ["Pd", "2c", "1/3", "2/3", 0.25], ["P", "2d", "1/3", "2/3", 0.75]], "relaxed_in": "r²SCAN", "starting_structure": "a calculated one from the Materials Project"}, "ground_state": {"method": "r²SCAN", "program": "dft", "energy_above_hull_meV_per_atom": 0}, "notes_on_the_results": {"notes": ["By their coarse meshes of k-points, the list's energies can be several meV off.", "The magnetic order is undecided, since the lowest states are too close to rank with confidence. One of them has opposed spins and no net moment, and the values are for another.", "This is the lowest state found from eight collinear starts. The list's distances and energies, per Ce, are from rougher runs with fewer k-points, on the structure relaxed from parallel spins. With the full k-points, and relaxed only where that promised a gain, the best other state lies 1.7 meV per Ce higher. The list leaves out further states, from +3.0 up."]}}